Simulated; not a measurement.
{"material": "Hf0.5Zr0.5O2 with Y on 6.25% of the cation sites and compensating vacancies on 1.56% of the O sites, as a (001) film at -1% biaxial strain", "series": ["Hf0.5Zr0.5O2 with 2 X on cation sites and 1 anion vacancy, in a cell of 32 formula units, as a (001) film at -1% strain: the element X changes", "Hf0.5Zr0.5O2 with 2 Y on cation sites and 1 anion vacancy, in a cell of 32 formula units, as a (001) film: the strain changes", "Fluorite oxides with 2 Y on cation sites and 1 anion vacancy, in a cell of 32 formula units, as a (001) film at -1% strain: the host changes"], "method": "Plane-wave PAW DFT in our DFT code, with static nuclei, in a neutral periodic cell of 32 formula units, Hf15Zr15Y2O63. Structures were searched with the learned potential PET-MAD, which also proposed the steps, and relaxed on r²SCAN+rVV10's forces at the k-point (¼, ¼, ¼). Values in r²SCAN, PBEsol and LDA are each relaxed again in that functional, on its own lattice, and HSE06's are single points on the r²SCAN+rVV10 structures. Energies, gaps and charges are taken on four k-points that include Γ, after a search for lower electronic states, which also tries spin in the main method, and in the others if the gap is narrow. A gap is between the last filled and the first empty level there, a defect's included. The smooth cutoff is centred at 570 eV, or 510 eV in HSE06. The film is a bulk cell with no surfaces, whose plane is held at this strain from the same composition's stress-free polar phase (positive is tensile). It can stretch and shear out of that plane. The polar phase's long axis is a, its polar and spacer layers alternate along b, and its polar axis is c. Space groups are those of the pure oxides. Each phase was tested for a plateau by relaxing its atoms further, towards 0.001 eV/Å, and then its cell if they moved, and any fall of over 0.5 meV per formula unit was kept. The cations are in one fixed quasi-random arrangement. Coordinations are Hoppe's effective ones, with their weighted bond lengths. PET-MAD tried each compensating vacancy or guest anion on each site in turn, separately in each stress-free phase. The search for the tetragonal phase leans against forms in which Hf and Zr lose their eighth bond, and of two searches for a sevenfold phase, one that keeps it whole is preferred to one that half collapses. Each rival phase is clamped to the same plane, in the lowest of the orientations that fit it best. The polar phase has the film's named orientation, and is listed again in its own lowest one, which is the fair match for its rivals. Lattices are in the first one's axes. The orientations that are tried follow the pure phase's shape and symmetry, so with dopants or vacancies an untried one can lie lower. The other methods keep the main one's orientations, which needn't be their lowest, as the functionals differ in how far they favour a denser one. A phase that wasn't found may last in an orientation that fits less well. Two cells' levels are lined up by the mean electrostatic potential at their O atoms. There is no vibrational, surface or interface energy.", "known_errors": ["The checks against measurements give mean differences, for r²SCAN+rVV10 unless another method is named. Our marks were set beforehand. A value's is in brackets, and changes between compositions or stresses have to be within 50% of their size, with 80% going the right way.", "The polar phase's lattice constants, against measured ones of HfO2 with Ce, Y or Zr and of ZrO2: 0.6% off on 16 values (mark 1%). This met our marks.", "The HSE06 gap, against a film of Hf0.5Zr0.5O2: 6% too high on 1 value (mark 10%). This met our marks.", "The tetragonal phase's energy over the monoclinic's at 0 K, against the heats of that change in hot HfO2 and ZrO2: 28% too high on 2 values (mark 30%); the change is 98% off. This missed our marks.", "Whether the dopants with which one lab found a high remanent polarisation (Y, La, Sr, Ba, Nd, Sm and Er) favour polar over monoclinic HfO2, at 6.25%, more than those with a low one (Al, Ga, In, Mg, Co and Ni): 42 of 42 pairs go the right way. This met our marks. The order within either group wasn't tested.", "Which way HfO2's phases move with more Y, Sr, Ba, Mg or Ce, against experiment: 5 of 6 go the right way. This met our marks. The wrong one is Mg's.", "Other dopants weren't checked, nor the effects of vacancies or strain.", "VASP's r²SCAN+rVV10 differs by 6% on 23 energies (of 36 meV per formula unit on average).", "In undoped crystals, on 33 energies (of 47 meV per formula unit on average), the differences from the RPA are 6% for r²SCAN+rVV10, 33% for r²SCAN, 13% for PBEsol, 35% for LDA and 50% for HSE06.", "A doped cell's stress-free phases are searched twice, the second time harder. So a lower form may remain.", "Another quasi-random arrangement of the dopants changed 84 energies between phases by 24% on average, and 28 meV per formula unit at most."], "energy_over_the_polar_phase_meV_per_formula_unit": {"monoclinic (P2₁/c)": {"r²SCAN+rVV10": -15.2, "r²SCAN": -31.2, "PBEsol": -32.2, "LDA": -18.8, "HSE06": -39.8, "methods_agree_on_the_sign": "yes"}, "antipolar orthorhombic (Pbca)": {"r²SCAN+rVV10": -17.6, "r²SCAN": -14.4, "PBEsol": -14.4, "LDA": -15.8, "HSE06": -12.6, "methods_agree_on_the_sign": "yes"}, "tetragonal (P4₂/nmc)": {"r²SCAN+rVV10": 20.6, "r²SCAN": 25.7, "PBEsol": 19.3, "LDA": 4.3, "HSE06": 22.4, "methods_agree_on_the_sign": "yes"}, "best-oriented polar": {"r²SCAN+rVV10": 0.0, "r²SCAN": 0.0, "PBEsol": 0.0, "LDA": 0.0, "HSE06": 0.0, "methods_agree_on_the_sign": "too close to tell"}}, "lowest_of_these": {"r²SCAN+rVV10": "antipolar", "r²SCAN": "monoclinic", "PBEsol": "monoclinic", "LDA": "monoclinic", "HSE06": "monoclinic"}, "changes": {"from": "Hf0.5Zr0.5O2 with Y on 6.25% of the cation sites and compensating vacancies on 1.56% of the O sites, as a (001) film at 0% biaxial strain", "the monoclinic (P2₁/c) phase's energy over that of the polar phase in the film's named orientation, in meV per formula unit": {"r²SCAN+rVV10": 4.7, "r²SCAN": 3.8, "PBEsol": 5.0, "LDA": 6.0, "HSE06": 4.5, "methods_agree_on_the_sign": "yes"}, "the antipolar orthorhombic (Pbca) phase's energy over that of the polar phase in the film's named orientation, in meV per formula unit": {"r²SCAN+rVV10": -6.6, "r²SCAN": -7.0, "PBEsol": -6.0, "LDA": -5.5, "HSE06": -7.1, "methods_agree_on_the_sign": "yes"}, "the tetragonal (P4₂/nmc) phase's energy over that of the polar phase in the film's named orientation, in meV per formula unit": {"methods_agree_on_the_sign": "yes", "note": "In the other case the tetragonal cell has lost many of its eighth bonds."}, "the best-oriented polar phase's energy over that of the polar phase in the film's named orientation, in meV per formula unit": {"r²SCAN+rVV10": 0.0, "r²SCAN": 0.0, "PBEsol": 0.0, "LDA": 0.0, "HSE06": 0.0, "methods_agree_on_the_sign": "too close to tell"}, "the polar phase's gap, in eV": {"r²SCAN+rVV10": 0.01, "r²SCAN": 0.01, "PBEsol": 0.0, "LDA": 0.0, "HSE06": 0.01, "methods_agree_on_the_sign": "too close to tell"}, "the polar phase's last filled and first empty levels, in eV": {"HSE06": [0.02, 0.03]}}, "phases": {"polar orthorhombic (Pca2₁)": {"search": "PET-MAD relaxed 17 starts, of which 17 kept this phase, and r²SCAN+rVV10 refined 1.", "r²SCAN+rVV10": {"a_b_c_A": [5.21, 5.004, 5.126], "angles_deg": [89.6, 90.0, 90.0], "volume_per_cation_site_A3": 33.41, "by_element": {"Y": {"coordination": 6.4, "bond_A": 2.248, "bader_charge_e": 2.23}, "Hf": {"coordination": 6.7, "bond_A": 2.124, "bader_charge_e": 2.73}, "Zr": {"coordination": 6.6, "bond_A": 2.134, "bader_charge_e": 2.68}, "O": {"coordination": 3.4, "bond_A": 2.132, "bader_charge_e": -1.36}}, "mean_anion_shifts_from_fluorite_A": {"tetragonal_along_a": 0.336, "polar_along_c": 0.278, "antipolar_along_c": 0.274}, "mean_stress_in_the_plane_GPa": -4.7, "rms_shift_from_the_pure_phase_A": 0.1}, "r²SCAN": {"a_b_c_A": [5.225, 5.016, 5.139], "angles_deg": [89.6, 90.0, 90.0]}, "PBEsol": {"a_b_c_A": [5.201, 4.999, 5.119], "angles_deg": [89.6, 90.0, 90.0]}, "LDA": {"a_b_c_A": [5.155, 4.962, 5.079], "angles_deg": [89.6, 90.0, 90.0]}, "gap_eV": {"r²SCAN+rVV10": 3.8, "r²SCAN": 3.88, "PBEsol": 3.4, "LDA": 3.36, "HSE06": 4.91}, "lowest_sites_found": [{"what": "anion vacancy", "bonded_sites": ["Hf", "Y", "Zr"], "nearest_dopant_A": 2.0}]}, "monoclinic (P2₁/c)": {"search": "PET-MAD relaxed 20 starts, of which 20 kept this phase, and r²SCAN+rVV10 refined 4.", "r²SCAN+rVV10": {"a_b_c_A": [5.21, 5.004, 5.338], "angles_deg": [98.2, 90.1, 90.0], "volume_per_cation_site_A3": 34.44, "by_element": {"Y": {"coordination": 6.8, "bond_A": 2.253, "bader_charge_e": 2.24}, "Hf": {"coordination": 6.6, "bond_A": 2.113, "bader_charge_e": 2.71}, "Zr": {"coordination": 6.6, "bond_A": 2.127, "bader_charge_e": 2.67}, "O": {"coordination": 3.4, "bond_A": 2.126, "bader_charge_e": -1.35}}, "mean_stress_in_the_plane_GPa": -5.5}, "r²SCAN": {"a_b_c_A": [5.225, 5.016, 5.367], "angles_deg": [98.3, 90.1, 90.0]}, "PBEsol": {"a_b_c_A": [5.201, 4.999, 5.347], "angles_deg": [98.5, 90.1, 90.0]}, "LDA": {"a_b_c_A": [5.155, 4.962, 5.295], "angles_deg": [98.5, 90.1, 90.0]}, "gap_eV": {"r²SCAN+rVV10": 4.17, "r²SCAN": 4.23, "PBEsol": 3.73, "LDA": 3.67, "HSE06": 5.3}, "last_filled_and_first_empty_levels'_shifts_from_the_polar_phase_eV": {"HSE06": [-0.08, 0.3]}, "lowest_sites_found": [{"what": "anion vacancy", "bonded_sites": ["Hf", "Hf", "Zr"], "nearest_dopant_A": 3.5}]}, "antipolar orthorhombic (Pbca)": {"search": "PET-MAD relaxed 19 starts, of which 19 kept this phase, and r²SCAN+rVV10 refined 3.", "r²SCAN+rVV10": {"a_b_c_A": [5.21, 5.004, 5.118], "volume_per_cation_site_A3": 33.35, "by_element": {"Y": {"coordination": 6.4, "bond_A": 2.25, "bader_charge_e": 2.23}, "Hf": {"coordination": 6.8, "bond_A": 2.127, "bader_charge_e": 2.73}, "Zr": {"coordination": 6.7, "bond_A": 2.14, "bader_charge_e": 2.69}, "O": {"coordination": 3.4, "bond_A": 2.136, "bader_charge_e": -1.36}}, "mean_stress_in_the_plane_GPa": -3.1}, "r²SCAN": {"a_b_c_A": [5.225, 5.016, 5.131]}, "PBEsol": {"a_b_c_A": [5.201, 4.999, 5.111]}, "LDA": {"a_b_c_A": [5.155, 4.962, 5.07]}, "gap_eV": {"r²SCAN+rVV10": 3.92, "r²SCAN": 4.01, "PBEsol": 3.52, "LDA": 3.46, "HSE06": 5.03}, "last_filled_and_first_empty_levels'_shifts_from_the_polar_phase_eV": {"HSE06": [-0.1, 0.02]}, "lowest_sites_found": [{"what": "anion vacancy", "bonded_sites": ["Hf", "Y", "Zr"], "nearest_dopant_A": 2.0}]}, "tetragonal (P4₂/nmc)": {"search": "PET-MAD relaxed 18 starts, of which 18 kept this phase, and r²SCAN+rVV10 refined 1.", "r²SCAN+rVV10": {"a_b_c_A": [5.21, 5.004, 5.103], "angles_deg": [90.4, 89.7, 90.0], "volume_per_cation_site_A3": 33.26, "by_element": {"Y": {"bond_A": 2.307, "bader_charge_e": 2.26}, "Hf": {"coordination": 6.5, "bond_A": 2.13, "bader_charge_e": 2.73}, "Zr": {"coordination": 6.8, "bond_A": 2.154, "bader_charge_e": 2.69}, "O": {"coordination": 3.4, "bond_A": 2.151, "bader_charge_e": -1.36}}, "mean_stress_in_the_plane_GPa": -2.3, "rms_shift_from_the_pure_phase_A": 0.13, "share_of_Hf_and_Zr_with_eight_bonds_of_those_that_vacancies_allow": 0.95}, "r²SCAN": {"a_b_c_A": [5.225, 5.016, 5.118], "angles_deg": [90.4, 89.5, 90.0]}, "PBEsol": {"a_b_c_A": [5.201, 4.999, 5.094], "angles_deg": [90.4, 89.7, 90.0]}, "LDA": {"a_b_c_A": [5.155, 4.962, 5.049], "angles_deg": [90.4, 89.8, 90.0]}, "gap_eV": {"r²SCAN+rVV10": 4.65, "r²SCAN": 4.67, "PBEsol": 4.12, "LDA": 4.09, "HSE06": 5.78}, "last_filled_and_first_empty_levels'_shifts_from_the_polar_phase_eV": {"HSE06": [-0.08, 0.79]}, "lowest_sites_found": [{"what": "anion vacancy", "bonded_sites": ["Hf", "Hf", "Zr", "Zr"], "nearest_dopant_A": 4.1}]}, "best-oriented polar": {"search": "PET-MAD relaxed 20 starts, of which 20 kept this phase, and r²SCAN+rVV10 refined 3.", "r²SCAN+rVV10": {"a_b_c_A": [5.21, 5.004, 5.126], "angles_deg": [89.6, 90.0, 90.0], "volume_per_cation_site_A3": 33.41, "by_element": {"Y": {"coordination": 6.4, "bond_A": 2.248, "bader_charge_e": 2.23}, "Hf": {"coordination": 6.7, "bond_A": 2.124, "bader_charge_e": 2.73}, "Zr": {"coordination": 6.6, "bond_A": 2.134, "bader_charge_e": 2.68}, "O": {"coordination": 3.4, "bond_A": 2.132, "bader_charge_e": -1.36}}, "mean_stress_in_the_plane_GPa": -4.7}, "r²SCAN": {"a_b_c_A": [5.225, 5.016, 5.139], "angles_deg": [89.6, 90.0, 90.0]}, "PBEsol": {"a_b_c_A": [5.201, 4.999, 5.119], "angles_deg": [89.6, 90.0, 90.0]}, "LDA": {"a_b_c_A": [5.155, 4.962, 5.079], "angles_deg": [89.6, 90.0, 90.0]}, "gap_eV": {"r²SCAN+rVV10": 3.8, "r²SCAN": 3.88, "PBEsol": 3.4, "LDA": 3.36, "HSE06": 4.91}, "last_filled_and_first_empty_levels'_shifts_from_the_polar_phase_eV": {"HSE06": [0.0, 0.0]}}, "non-polar orthorhombic (Pbcn)": {"not_found": "It wasn't found without stress, so it wasn't tried as a film."}}, "r²SCAN+rVV10_structure_of_the_polar_phase": {"cell_A": [[10.419, 0.0, 0.0], [0.0, 10.009, 0.0], [0.005, 0.065, 10.251]], "fractional_positions": {"Y": "0.0121 0.0049 0.0036; 0.2357 0.5126 0.2587", "Hf": "0.0159 0.0105 0.4984; 0.9808 0.2406 0.7496; 0.0151 0.5105 0.5035; 0.9846 0.7409 0.2502; 0.2648 0.2409 0.5025; 0.2659 0.7441 0.5016; 0.5015 0.2365 0.2595; 0.4852 0.2409 0.7514; 0.5141 0.5103 0.9965; 0.5135 0.5125 0.4966; 0.4834 0.7431 0.2479; 0.7336 0.0095 0.7519; 0.7656 0.2421 0.9997; 0.7679 0.2417 0.5022; 0.7670 0.7381 0.9963", "Zr": "0.9828 0.2440 0.2503; 0.0151 0.5095 0.0002; 0.9821 0.7406 0.7496; 0.2356 0.0128 0.2535; 0.2318 0.0065 0.7451; 0.2597 0.2329 0.9824; 0.2336 0.5087 0.7485; 0.2650 0.7409 0.9976; 0.5159 0.0081 0.0033; 0.5162 0.0066 0.5029; 0.4845 0.7407 0.7494; 0.7405 0.0070 0.2501; 0.7321 0.5117 0.2493; 0.7320 0.5079 0.7479; 0.7664 0.7426 0.4997", "O": "0.1408 0.1528 0.1274; 0.1189 0.1510 0.3763; 0.1290 0.1474 0.6223; 0.1207 0.1495 0.8663; 0.0697 0.4061 0.1769; 0.1773 0.4100 0.4473; 0.0617 0.4133 0.6876; 0.1879 0.4131 0.9384; 0.1262 0.6563 0.1234; 0.1163 0.6501 0.3793; 0.1327 0.6461 0.6247; 0.1172 0.6416 0.8732; 0.0694 0.9145 0.2012; 0.1879 0.9181 0.4388; 0.0639 0.9109 0.6774; 0.1883 0.9064 0.9210; 0.3840 0.1405 0.1281; 0.3726 0.1108 0.3763; 0.3836 0.1084 0.6248; 0.3691 0.0996 0.8731; 0.4167 0.3548 0.4053; 0.3150 0.3366 0.6815; 0.4293 0.3418 0.9280; 0.3849 0.6082 0.1226; 0.3725 0.6183 0.3801; 0.3811 0.6037 0.6245; 0.3680 0.6051 0.8735; 0.3223 0.8509 0.1729; 0.4330 0.8459 0.4262; 0.3183 0.8395 0.6770; 0.4380 0.8388 0.9304; 0.6369 0.1456 0.1286; 0.6227 0.1446 0.3809; 0.6338 0.1470 0.6290; 0.6145 0.1458 0.8788; 0.5504 0.4098 0.1755; 0.6733 0.4049 0.4252; 0.5626 0.4084 0.6738; 0.6792 0.4088 0.9286; 0.6309 0.6462 0.1243; 0.6165 0.6469 0.3739; 0.6296 0.6440 0.6224; 0.6184 0.6455 0.8740; 0.5668 0.9154 0.1848; 0.6846 0.9110 0.4313; 0.5658 0.9118 0.6823; 0.6835 0.9122 0.9331; 0.8793 0.1140 0.1308; 0.8686 0.1063 0.3789; 0.8820 0.1040 0.6250; 0.8605 0.1113 0.8715; 0.8116 0.3454 0.1784; 0.9284 0.3443 0.4305; 0.8148 0.3400 0.6780; 0.9343 0.3378 0.9312; 0.8804 0.6057 0.1246; 0.8667 0.6052 0.3739; 0.8804 0.6048 0.6246; 0.8647 0.5977 0.8740; 0.8204 0.8420 0.1733; 0.9335 0.8409 0.4304; 0.8128 0.8400 0.6805; 0.9288 0.8281 0.9236"}}, "run_times": ["one phase's search with PET-MAD, and its r²SCAN+rVV10 relaxations in our DFT code, 5 runs (95 atoms): 742 to 1,811 s each on 4 vCPUs (AMD EPYC).", "one phase's search with PET-MAD, and its r²SCAN+rVV10 relaxations in our DFT code, 5 runs (95 atoms): 990 to 2,363 s each on 8 vCPUs (AMD EPYC).", "tighter r²SCAN+rVV10 relaxations of the phases in our DFT code, 6 runs (95 atoms): 61 to 180 s each on 8 vCPUs (AMD EPYC, AMD EPYC 9755, Intel Xeon).", "one phase's r²SCAN+rVV10 relaxations in our DFT code as a clamped film, with starts and steps from PET-MAD, 5 runs (95 atoms): 97 to 546 s each on 8 vCPUs (AMD EPYC, Intel Xeon).", "r²SCAN+rVV10 single points in our DFT code, with a search for lower electronic states and Bader charges (95 atoms): 1,573 s on 8 vCPUs (AMD EPYC).", "the phases, bands and saddle relaxed again in r²SCAN, in our DFT code, with steps from PET-MAD (95 atoms): 1,837 s on 8 vCPUs (AMD EPYC).", "tighter r²SCAN relaxations of the phases in our DFT code (95 atoms): 446 s on 8 vCPUs (Intel Xeon).", "r²SCAN single points in our DFT code, with a search for lower electronic states (95 atoms): 955 s on 8 vCPUs (Intel Xeon).", "the phases, bands and saddle relaxed again in PBEsol, in our DFT code, with steps from PET-MAD (95 atoms): 1,498 s on 8 vCPUs (Intel Xeon).", "tighter PBEsol relaxations of the phases in our DFT code (95 atoms): 313 s on 8 vCPUs (Intel Xeon).", "PBEsol single points in our DFT code, with a search for lower electronic states (95 atoms): 648 s on 8 vCPUs (Intel Xeon).", "the phases, bands and saddle relaxed again in LDA, in our DFT code, with steps from PET-MAD (95 atoms): 1,639 s on 8 vCPUs (AMD EPYC).", "tighter LDA relaxations of the phases in our DFT code (95 atoms): 334 s on 8 vCPUs (Intel Xeon).", "LDA single points in our DFT code, with a search for lower electronic states (95 atoms): 409 s on 8 vCPUs (Intel Xeon).", "HSE06 single points in our DFT code, with a search for lower electronic states (95 atoms): 4,464 s on 16 vCPUs (Intel Xeon)."]}